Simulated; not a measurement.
{"formula": "AgCo2Br6", "space_group": "C2/c", "property": "orbital make-up of the electronic states", "method": {"name": "r²SCAN+U+rVV10 (U = 2.3 eV on Co), with Löwdin's projections of the states", "program": "our DFT code", "known_error": "In our tests on eleven compounds of Cr to Ni, VASP's U, which acts on other orbitals than our DFT code's, gave the d states 1 to 9 points more of the valence edge, in one made the lowest empty state another band's, and moved the d states' centre up by up to 0.4 eV and the anion's p down by up to 0.6 in the five where those were compared, while another choice of orbitals often changes a share by 10 to 60% of itself."}, "notes": ["Our DFT code projects the states on free atoms' orbitals, made orthogonal by Löwdin's method, and our own script averages over energy, so counts and shares are approximate.", "A shell's centre is the mean energy of the middle 80% of its filled states, over all its element's atoms, and its marks are the means around their 10% and 90% points. Its count includes its share of the bonds, so a formally empty shell has one too.", "Energies are from the valence-band top, and states are counted down to −12 eV, or −17 for Br 4p. A shell may have gaps between its marks, so its centre is a mean and needn't be a level. Weight in a distant band can pull a mark far out, and the centre too.", "The U lowers the filled states of the shell that it acts on and raises the empty ones, so these figures depend on its size.", "The shares of the highest filled and the lowest empty state are means over any states that are degenerate with them. Those within 0.3 eV can differ, since a flatter band nearby can outweigh that state.", "The rest of the states lies in shells that aren't named, such as most elements' outer s, or in no orbital, as between the atoms. Most metals' empty p shells aren't projected on, so their neighbours' counts and shares take in part of that weight.", "These states are calculated without spin–orbit coupling, which would split Br 4p.", "The remaining notes are on the crystal's structure and ground state.", "In our tests on five chlorides and bromides, the gap in r²SCAN with a U was up to 1.5 eV too narrow.", "r²SCAN+U+rVV10 can choose the wrong magnetic order, or give one to a crystal that really has none."], "caution": "The crystal's structure or ground state is in some doubt; see the notes after the results.", "values": {"filled_shells": {"Ag 4d": {"electrons_per_atom": 9.6, "centre_eV": -3.34, "lower_mark_eV": -4.6, "upper_mark_eV": -1.5}, "Co 3d": {"electrons_per_atom": 7.3, "centre_eV": -3.67, "lower_mark_eV": -5.3, "upper_mark_eV": -1.3}, "Br 4p": {"electrons_per_atom": 5.5, "centre_eV": -2.14, "lower_mark_eV": -4.3, "upper_mark_eV": -0.6}}, "shares_within_0.3_eV_of_the_valence_band_top_percent": {"Br 4p": 73, "Ag 4d": 17, "Co 3d": 9, "the rest": 1}, "shares_within_0.3_eV_of_the_conduction_band_bottom_percent": {"Br 4p": 70, "Ag 4d": 26, "Co 3d": 3, "the rest": 2}, "shares_of_the_highest_filled_state_percent": {"Br 4p": 72, "Ag 4d": 18, "Co 3d": 8, "the rest": 1}, "shares_of_the_lowest_empty_state_percent": {"Br 4p": 68, "Ag 4d": 27, "Co 3d": 2, "the rest": 2}}, "structure": {"cell": {"a": 12.609, "b": 11.254, "c": 7.053, "beta": 95.34}, "sites": [["Ag", "4e", 0, 0.0978, 0.25], ["Co", "8f", 0.188, 0.4234, 0.3063], ["Br", "8f", 0.12, 0.0797, 0.643], ["Br", "8f", 0.1284, 0.2524, 0.12], ["Br", "8f", 0.1221, 0.4084, 0.618]], "relaxed_in": "r²SCAN+U+rVV10 (U = 2.3 eV on Co)", "starting_structure": "a calculated one from the Alexandria database"}, "ground_state": {"method": "r²SCAN+U+rVV10", "program": "our DFT code", "energy_above_hull_meV_per_atom": 65, "magnetic_order": "antiferromagnetic"}, "notes_on_the_results": {"notes": ["The remaining notes are on the crystal's structure and ground state.", "The electrons with a U may settle in several states, and this is the lowest that a search found in this cell."]}, "run_times": {"this_property": ["Our DFT code, r²SCAN+U+rVV10 single point with density of states (18 atoms, 4×4×4 k-mesh, 392-point k-mesh for the density of states, spin-polarised): 6.4 min on 16 vCPUs (Intel Xeon)."]}}